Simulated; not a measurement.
{"formula": "La8GeP3Te4", "space_group": "R-3m", "property": "electric field gradients and quadrupole couplings", "method": {"name": "r²SCAN+rVV10", "program": "dft", "known_error": "In our tests on 74 crystals, 83 quadrupole couplings of various elements lay typically 10% from the measured ones, and within 25% four times in five, though small ones can be far off."}, "notes": ["The gradients are for atoms at rest. Vzz is the tensor's principal value of largest size. A coupling is the size of eQVzz/h, for the isotope's tabulated quadrupole moment Q (Stone, IAEA, INDC(NDS)-0833, 2021). A site's number counts its element's sites in the structure's order.", "Spin–orbit coupling is left out, which can move the gradients at and beside Te. In our tests it moved some heavy elements' by next to nothing, and Bi's in Bi₂Se₃ by over half."], "caution": "Some of these results are doubtful; see the notes after them.", "structure": {"cell": {"a": 8.786, "c": 22.233}, "sites": [["La", "6c", 0, 0, 0.2606], ["La", "18h", 0.1658, 0.8342, 0.593], ["Ge", "3a", 0, 0, 0], ["P", "9e", 0.5, 0, 0], ["Te", "3b", 0, 0, 0.5], ["Te", "9d", 0.5, 0, 0.5]], "relaxed_in": "r²SCAN+rVV10", "starting_structure": "a calculated one from the Alexandria database"}, "values": {"sites": {"La1": {"Vzz_1e21_V_per_m2": 0.4, "asymmetry": 0.0, "Vzz_axis": "along c", "isotope": "139La", "quadrupole_coupling_size_MHz": 2.01, "highest_NQR_line_MHz": 0.43}, "La2": {"Vzz_1e21_V_per_m2": -1.88, "asymmetry": 0.13, "Vzz_axis": "along its bonds to Ge and Te", "isotope": "139La", "quadrupole_coupling_size_MHz": 9.38, "highest_NQR_line_MHz": 2.01}, "Ge": {"Vzz_1e21_V_per_m2": 1.06, "asymmetry": 0.0, "isotope": "73Ge", "quadrupole_coupling_size_MHz": 5.02, "highest_NQR_line_MHz": 0.836}, "P": {"Vzz_1e21_V_per_m2": 0.44, "asymmetry": 0.89}, "Te1": {"Vzz_1e21_V_per_m2": 1.3, "asymmetry": 0.0}, "Te2": {"Vzz_1e21_V_per_m2": 1.4, "asymmetry": 0.92}}}, "ground_state": {"method": "r²SCAN+rVV10", "program": "dft", "energy_above_hull_meV_per_atom": 0, "magnetic_order": "none"}, "notes_on_the_results": {"notes": ["At Ge, P, Te1 and Te2, a coarser mesh of k-points may change the gradient by up to a quarter, or by 0.04 × 10²¹ V/m² where it is small.", "Where the asymmetry is near 1, Vzz's sign and axis say little."]}, "run_times": {"this_property": ["r²SCAN+rVV10 single point with electric field gradients, 2 runs (16 atoms): 20 s (6×6×6 k-mesh) and 22 s (432 k-points) on 16 vCPUs (AMD EPYC)."]}}